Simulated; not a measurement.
{"formula": "Ag2Au2Ga3", "space_group": "C2/m", "property": "Mössbauer parameters", "of": {"nucleus": "197Au"}, "method": {"name": "r²SCAN", "program": "dft", "known_error": "Those of linear gold(I) were 11 to 38% too small, and those of square-planar gold(III) up to 1.9 mm/s off, most of all where the measured one is near zero."}, "notes": ["Spin–orbit coupling is left out, which can move the gradients at and beside Au. In our tests it moved some heavy elements' by next to nothing, and Bi's in Bi₂Se₃ by over half.", "The line was fitted to shifts from −1.47 to +2.45 mm/s, so one outside that range may be further off."], "structure": {"cell": {"a": 9.536, "b": 4.169, "c": 6.907, "beta": 111.23}, "sites": [["Ag", "4i", 0.3129, 0, 0.1596], ["Au", "4i", 0.3775, 0, 0.7708], ["Ga", "2a", 0, 0, 0], ["Ga", "4i", 0.1227, 0, 0.4665]], "relaxed_in": "r²SCAN", "starting_structure": "a calculated one from the Alexandria database"}, "values": {"sites": {"Au": {"isomer_shift_mm_per_s": null, "quadrupole_splitting_mm_per_s": 0.71, "Vzz_1e21_V_per_m2": 6.66, "asymmetry": 0.04, "Vzz_axis": "at 89° to its shortest bond (to Ga)"}}}, "ground_state": {"method": "r²SCAN", "program": "dft", "energy_above_hull_meV_per_atom": 83, "magnetic_order": "none"}, "notes_on_the_results": {"notes": ["The parameters are for atoms at rest. Velocities are for the γ ray of 77.3 keV. The splitting has the sign of eQVzz, for the ground level's tabulated quadrupole moment Q of +547 mb (Stone, IAEA, INDC(NDS)-0833, 2021).", "At Au the isomer shift comes out as +3.51 mm/s.", "By Löwdin's projections in the DFT code, Au's d orbitals hold 9.59 electrons, and dxy + dx²−y² − (dxz + dyz)/2 − dz² is −0.08, with z along the axis of Vzz. These counts move charge from anions to cations, so they compare only between sites with like neighbours, and to about 0.03 electron. A positive imbalance makes Vzz more positive, but uneven p orbitals, which aren't counted, often outweigh it.", "The isomer shift is against a source in Pt, from the density at the nucleus by a straight line that is fitted to the measured shifts of 12 sites. It misses those by nearly a fifth of their range, so the shift isn't given as a value."]}, "run_times": {"this_property": ["r²SCAN single point with electric field gradients (7 atoms, 3,159 k-points): 69 s on 16 vCPUs (Intel Xeon).", "r²SCAN single point with electric field gradients on a coarser k-mesh as a check (7 atoms, 1,470 k-points): 2.3 min on 4 vCPUs (Intel Xeon).", "r²SCAN single point (7 atoms, 720 k-points): 14 s on 16 vCPUs (AMD EPYC).", "Together these used 31 vCPU-minutes."]}}